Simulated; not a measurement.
{"formula": "Cr2Ni6Pd", "space_group": "C2/m", "property": "magnetic ground state among collinear orders", "method": {"name": "r²SCAN", "program": "dft", "known_error": "On metals of V to Ni other than oxides and halides in our tests, it told rightly whether a magnet has a net moment or is an antiferromagnet in 82 of 96, made strong magnets' net moments 14% too large on average, and gave moments to 13 of 22 that have no magnetic order. Its competing phases and elements may have used any of our builds. Put on one zero, their energies agreed within 0.13 meV per atom in nine of ten, but about one magnetic run in fifty ended in another state."}, "notes": ["The moments are spins alone, and a site's is that within a sphere whose radius is about 0.4 of its atom's shortest bond.", "A label such as Ni1 counts that element's sites, in the structure's order.", "r²SCAN puts the magnetic metals Cr, Fe and Co too low in energy beside many of their compounds, so one that has been made can seem unstable, most of all where that element is among its competing phases.", "Plain r²SCAN's moments in the antiferromagnetic metals that we tested were about right where the measured ones are large, but 1 to 2 μB too high where those are about 2 μB or less. Plain r²SCAN also gives moments, small or large, to many metals that have no magnetic order."], "caution": "Some of these results are doubtful; see the notes after them.", "structure": {"cell": {"a": 8.053, "b": 3.562, "c": 7.608, "beta": 108.91}, "sites": [["Cr", "4i", 0.323, 0, 0.7667], ["Ni", "4i", 0.0031, 0, 0.3412], ["Ni", "4i", 0.3366, 0, 0.4485], ["Ni", "4i", 0.3352, 0, 0.1189], ["Pd", "2a", 0, 0, 0]], "relaxed_in": "r²SCAN", "starting_structure": "a calculated one from the Alexandria database"}, "values": {"magnetic_order": "antiferromagnetic", "kind_of_order_is_decided_in_this_method": true, "net_moment_μB_per_formula_unit": 0.0, "site_moments_μB": {"Cr": [2.55, -2.55], "Ni1": [0.18, -0.18], "Ni2": [0.1, -0.1], "Ni3": [0.1, -0.1], "Pd": [0.09, -0.09]}, "list_of_orders": [{"order": "the ground state's order (spins opposed in none of the Cr–Cr pairs at 3.58 Å, none at 3.77 Å, all at 4.24 Å, all at 4.40 Å and none at 5.46 Å)", "energy_meV_per_magnetic_atom": -112}, {"order": "spins opposed in none of the Cr–Cr pairs at 3.58 Å, all at 3.77 Å, all at 4.24 Å, all at 4.40 Å and none at 5.46 Å", "energy_meV_per_magnetic_atom": -92}, {"order": "spins opposed in all of the Cr–Cr pairs at 3.58 Å, all at 3.77 Å, half at 4.24 Å, half at 4.40 Å and none at 5.46 Å", "energy_meV_per_magnetic_atom": -90}, {"order": "spins opposed in none of the Cr–Cr pairs at 3.58 Å, none at 3.77 Å, none at 4.24 Å, all at 4.40 Å and all at 5.46 Å", "energy_meV_per_magnetic_atom": -89}, {"order": "parallel spins on Cr with Ni1, Ni2 and Ni3 opposed", "energy_meV_per_magnetic_atom": 0}]}, "ground_state": {"method": "r²SCAN", "program": "dft", "energy_above_hull_meV_per_atom": 75}, "notes_on_the_results": {"notes": ["By their coarse meshes of k-points, the list's energies can be several meV off.", "Spins are parallel out to 3.76 Å, and opposed in all of the Cr–Cr pairs at 4.23 Å and in all at 4.40 Å. The spins form alternating (010) layers, 1.8 Å apart.", "This is the lowest state found from 14 collinear starts. The list's distances and energies, per Cr, are from rougher runs with fewer k-points, on the structure relaxed from parallel spins. With the two compared states relaxed and with the full k-points, this state lies 115 meV per Cr below the state whose large Cr spins are parallel. The list leaves out further states, from −85 up."]}}